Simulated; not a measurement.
{"formula": "Nb5Rh4Pt", "space_group": "P4/mmm", "property": "Bader charges", "method": {"name": "r²SCAN, with Bader's analysis of the density", "program": "our DFT code", "known_error": "In our tests on over 100 crystals, our DFT code's and VASP's mean charges of an element differed by 0.01 e in the median, and by about 0.3 e at most, in perchlorates, where our DFT code's match a calculation with all the electrons."}, "notes": ["Sites are numbered by element in the order of the structure's list, and are given only where an element's atoms differ by 0.05 e or more.", "A Bader charge is not an oxidation state: in a salt it's usually smaller, and in an alloy it also counts how the atoms share the space.", "Our own script averages the atoms' charges, and gives any maximum of the density on a bond between two like atoms of a non-metal or metalloid to those atoms.", "Electrons between the atoms, as in an electride, count as an atom's unless the density has a maximum there.", "The values leave out spin–orbit coupling."], "values": {"mean_charges_e": {"Nb": 1.05, "Rh": -1.03, "Pt": -1.12}, "charges_of_unlike_sites_e": {"Nb1": 1.03, "Nb2": 1.02, "Nb3": 1.08}, "mean_basin_volumes_Å3": {"Nb": 13.5, "Rh": 17.6, "Pt": 19.4}}, "structure": {"cell": {"a": 2.838, "c": 19.538}, "sites": [["Nb", "1a", 0, 0, 0], ["Nb", "2g", 0, 0, 0.1978], ["Nb", "2g", 0, 0, 0.3952], ["Rh", "2h", 0.5, 0.5, 0.0986], ["Rh", "2h", 0.5, 0.5, 0.2969], ["Pt", "1d", 0.5, 0.5, 0.5]], "relaxed_in": "r²SCAN", "starting_structure": "a calculated one from the Alexandria database"}, "ground_state": {"method": "r²SCAN", "program": "our DFT code", "energy_above_hull_meV_per_atom": 12, "magnetic_order": "none"}, "run_times": {"this_property": ["Our DFT code, r²SCAN single point with Bader charges (10 atoms, 576 k-points): 33 s on 4 vCPUs (AMD EPYC)."]}}